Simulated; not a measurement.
{"formula": "Ir2Ga9", "space_group": "Pc", "property": "relaxed structure and formation energy", "method": {"name": "r²SCAN", "program": "dft", "known_error": "On alloys and other crystals with few anions or none in our tests, it missed measured formation enthalpies by 0.05 eV per atom and volumes by 1.5% on average. Its competing phases and elements may have used one too. Put on one zero, their energies agreed within 0.13 meV per atom in nine of ten, but about one magnetic run in fifty ended in another state."}, "notes": ["The values with spin–orbit coupling rest on a further run, with no atom moved. All the others leave it out.", "The hull is built from a list of measured and predicted phases of these elements, in the same method. Most of those were relaxed by a learned potential and then loosely by DFT, which in a few left the potential's cell as it was.", "In our tests the cohesive energies of 22 transition metals missed by 0.4 eV per atom on average, and a compound carries its elements' errors in proportion.", "The states at the Fermi level are averaged over about 0.1 eV.", "A label such as Ir1 counts that element's sites, in the structure's order.", "The formation energy is relative to fcc Ir and α-Ga."], "caution": "Some of these results are doubtful; see the notes after them.", "values": {"formation_energy_eV_per_atom": -0.313, "energy_above_hull_meV_per_atom": 0, "cohesive_energy_eV_per_atom": 3.93, "band_gap_eV": 0.0, "states_at_fermi_level_per_eV_per_atom": 0.21, "unenhanced_sommerfeld_coefficient_mJ_per_K2_per_mol_of_atoms": 0.5, "density_g_per_cm3": 9.32, "volume_Å3_per_atom": 16.39, "magnetic_order": "none", "formation_energy_with_spin_orbit_eV_per_atom": -0.305, "band_gap_with_spin_orbit_eV": 0.0, "states_at_fermi_level_with_spin_orbit_per_eV_per_atom": 0.21, "dimensions_of_bonding": 3, "is_polar": true, "nearest_neighbours_Å": {"Ir–Ga": 2.49}, "neighbours": {"Ir1 and Ir2": "9 Ga at 2.49 to 2.70 Å", "Ga1 and Ga4": "2 Ir at 2.60 to 2.70 Å and 10 Ga at 2.64 to 3.16 Å", "Ga2, Ga6 and Ga9": "2 Ir at 2.55 to 2.66 Å and 8 Ga at 2.62 to 3.28 Å", "Ga3": "2 Ir at 2.58 and 2.62 Å and 11 Ga at 2.62 to 3.48 Å", "Ga5 and Ga7": "2 Ir at 2.51 to 2.53 Å and 9 Ga at 2.62 to 3.20 Å", "Ga8": "2 Ir at 2.49 and 2.53 Å and 10 Ga at 2.62 to 3.32 Å"}, "lowest_mixture_of_other_formulas": [{"formula": "Ir3Ga16", "space_group": "Ccce", "share_of_atoms": 0.84, "formation_energy_eV_per_atom": -0.278, "structure_is_by_analogy": true}, {"formula": "Ir4Ga9", "space_group": "I4_1/acd", "share_of_atoms": 0.16, "formation_energy_eV_per_atom": -0.486, "structure_is_by_analogy": true}], "energy_above_that_mixture_meV_per_atom": -2}, "measured": ["Measured at an unlisted temperature: a = 6.433 Å, b = 6.410 Å, c = 8.807 Å and β = 93.46° (Boström et al., Zeitschrift für anorganische und allgemeine Chemie 631, 534, 2005; COD 1535441). The relaxed volume is 0.6% smaller. In the measured cell, the relaxed fractional coordinates put every atom within 0.33 Å of its measured place.", "The measured superconducting critical temperature is 2.2 K (quoted by Verchenko et al., arXiv:2004.05425, 2020).", "Measured: Sommerfeld coefficient 0.627 mJ/(K²·mol of atoms) (Rh2Ga9 type).", "Measured: band gap 0 eV (distorted Co2Al9 type, a metal, no gap).", "Measured: volume 16.48 Å³/atom (diffraction)."], "structure": {"cell": {"a": 6.441, "b": 6.397, "c": 8.766, "beta": 93.6}, "sites": [["Ir", "2a", 0, 0.1157, 0], ["Ir", "2a", 0.482, 0.3791, 0.3361], ["Ga", "2a", 0.1462, 0.441, 0.1553], ["Ga", "2a", 0.1439, 0.2484, 0.4381], ["Ga", "2a", 0.3425, 0.2515, 0.8881], ["Ga", "2a", 0.3624, 0.9393, 0.6683], ["Ga", "2a", 0.551, 0.3734, 0.6226], ["Ga", "2a", 0.6304, 0.9729, 0.9621], ["Ga", "2a", 0.8041, 0.2252, 0.2279], ["Ga", "2a", 0.8244, 0.437, 0.8979], ["Ga", "2a", 0.9729, 0.1681, 0.7038]], "relaxed_in": "r²SCAN", "before_relaxation": {"source": "a measured one from the Crystallography Open Database", "space_group": "Pc", "cell": {"a": 6.433, "b": 6.41, "c": 8.807, "beta": 93.46}, "sites": [["Ir", "2a", 0, 0.1224, 0], ["Ir", "2a", 0.4793, 0.3752, 0.3366], ["Ga", "2a", 0.1382, 0.4455, 0.1607], ["Ga", "2a", 0.1397, 0.2365, 0.4358], ["Ga", "2a", 0.3398, 0.2621, 0.8947], ["Ga", "2a", 0.353, 0.9456, 0.6682], ["Ga", "2a", 0.538, 0.3616, 0.6251], ["Ga", "2a", 0.6329, 0.9715, 0.9474], ["Ga", "2a", 0.7699, 0.2415, 0.1955], ["Ga", "2a", 0.831, 0.4566, 0.8996], ["Ga", "2a", 0.9558, 0.1573, 0.7061]]}}, "notes_on_the_results": {"notes": ["DFT reaches this structure both by itself and after a learned potential has taken the relaxation's first steps. No distortion of lower symmetry was looked for, except any that an order of spins or orbitals brings, so the crystal may be unstable against one.", "Another structure of this formula, one from the Materials Project in space group P2_1/c, lies 3 meV per atom above the crystal, which counts as a tie, and has nearly the same volume.", "The relaxed crystal is itself among the listed phases, one from the Materials Project, and the Materials Project or the COD lists a sample in its space group.", "No moments survive from a start with parallel spins."]}, "run_times": {"relaxation_and_ground_state": ["The learned potential PET-MAD, first guess at the structure, which DFT may not use (22 atoms): 12 s on 4 vCPUs (AMD EPYC).", "r²SCAN single point, 2 runs (22 atoms, 30 k-points, spin-polarised): 44 to 47 s each on 4 vCPUs (AMD EPYC).", "r²SCAN single point, 3 runs (22 atoms): from 17 s (96 k-points, light settings) to 44 s (280 k-points) on 16 vCPUs (AMD EPYC), summing to 92 s.", "r²SCAN relaxation, 3 runs (22 atoms): from 27 s (48 k-points, 6 steps) to 1.7 min (280 k-points, 5 steps) on 16 vCPUs (AMD EPYC), summing to 3.2 min.", "r²SCAN single point with band energies (22 atoms, 120 k-points, bands at 192 k-points): 86 s on 16 vCPUs (AMD EPYC).", "r²SCAN single point with density of states (22 atoms, 75 k-points, 600-point k-mesh for the density of states): 45 s on 16 vCPUs (AMD EPYC).", "r²SCAN+SOC single point with density of states (22 atoms, 75 k-points, 600-point k-mesh for the density of states): 3.2 min on 16 vCPUs (AMD EPYC).", "Together these used 2.8 vCPU-hours."]}}